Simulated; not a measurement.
{"formula": "BeSiAsP", "space_group": "I2_12_12_1", "property": "point defect", "of": {"defect": "C on As's site"}, "method": {"name": "DD-RSH-CAM supercell at one k-point, with the atoms held where r²SCAN left them after a search in PBEsol, and corrected for its size", "program": "VASP 6.6.1, with our DFT code for the band gap and the permittivities, and pydefect 0.10.1 for the correction", "known_error": "Four deep acceptors' levels were 0.4 to 1.2 eV deeper than measured."}, "notes": ["Charges from +1 to −1 were calculated, in a supercell of 48 atoms whose images lie 9.8 Å apart. There, at one mean-value k-point, away from Γ, VASP relaxed eight defect structures with PBEsol, and then, with r²SCAN, the best at each charge that the defect held. A relaxation stops, often at its first step in the second functional, once it is predicted to gain under 4 meV more in the first or 8 meV in the second, and that gain is counted. One that runs out of steps may have up to 50 meV left. The size correction (after Kumagai and Oba) uses a static permittivity of 10.1 to 10.5 by axis.", "Only the nearest neighbours are listed, so longer bonds may be left out.", "A shallow level's depth isn't the hybrid's own, since the model takes its mass and permittivity from the study in r²SCAN.", "The remaining notes are on the crystal's structure and ground state.", "The gap in r²SCAN is typically 20 to 30% too narrow, by our tests."], "caution": "Some of these results are doubtful; see the notes after them.", "values": {"host_band_gap_eV": 1.6, "stable_charges": [0, -1], "transition_levels": [{"charges": "0/-1", "above_valence_band_eV": 0.07, "below_conduction_band_eV": 1.53, "kind": "shallow acceptor"}]}, "structure": {"cell": {"a": 5.221, "b": 5.233, "c": 10.416}, "sites": [["Be", "4c", 0, 0.25, 0.119], ["Si", "4c", 0, 0.25, 0.6213], ["As", "4a", 0.7692, 0, 0.25], ["P", "4b", 0.25, 0.0107, 0]], "relaxed_in": "r²SCAN", "starting_structure": "a calculated one from the Open Quantum Materials Database"}, "ground_state": {"method": "r²SCAN", "program": "our DFT code", "energy_above_hull_meV_per_atom": 8, "magnetic_order": "none"}, "notes_on_the_results": {"notes": ["VASP then ran DD-RSH-CAM on two of the defect's structures and on the perfect cell, with the atoms held. Those are the states that were stable in r²SCAN or might become so, and the hybrid hasn't tested any other charge. The valence-band top is the perfect cell's highest level, moved by r²SCAN's step from its k-point to the true top, and the gap of 1.6 eV is DD-RSH-CAM's by our DFT code. DD-RSH-CAM's share of exact exchange falls from 100% at short range to 11% at long range, which is the inverse of the crystal's electronic permittivity, and is half way between at 0.4 Å.", "As the Fermi level rises through the gap, the defect's charge goes from 0 to −1. (0/−1) is shallow: no deeper state of its hole was found, and a hydrogen-like model with a calculated band mass of 0.5 free-electron masses binds it by roughly 0.065 eV. No positive state was found to be stable in the gap.", "Counting from the valence-band top, the study from r²SCAN's energies, in HSE06's gap of 1.5 eV, has (0/−1) shallow, about 0.065 eV from the valence-band top by a hydrogen-like model.", "At a charge of −1, it has 2 Be at 1.87 Å and 2 Si at 1.87 Å, where As had 2 Be at 2.24 Å and 2 Si at 2.34 Å.", "In DD-RSH-CAM some of the charge is in a band at a charge of 0, so that state is left out.", "These further numbers aren't settled. A state at a charge of 0 isn't counted, since some of the charge is in a band. If it is counted, then by DD-RSH-CAM's own states, at 0 and −1, (0/−1) lies 0.36 eV above the valence-band top. The energy of so spread a hole depends on the cell. At its one k-point, the perfect crystal's highest filled level lies 0.13 eV below the valence-band top, and the hole gains up to 0.21 eV by exchange with itself.", "Another form of this crystal is 5 meV per atom lower, so this one may be unstable to a distortion that this supercell can't hold."]}, "run_times": {"this_property": ["Our DFT code, r²SCAN DFPT permittivity and Born charges with their ground state (8 atoms, 144 k-points, 9×9×9 k-mesh for the density and further k-points of its own for the field's response): 28 s on 16 vCPUs (AMD EPYC).", "Our DFT code, RPA@r²SCAN dielectric matrix at one q-point with its ground state (8 atoms, 9 k-points, 1,277 empty bands, 150 eV screening cutoff): 27 s on 16 vCPUs (AMD EPYC).", "Our DFT code, DD-RSH-CAM single point (8 atoms, 5×5×5 k-mesh): 47 s on 16 vCPUs (AMD EPYC).", "Our DFT code, DD-RSH-CAM's screened stand-in single point with band energies, 2 runs (8 atoms, 5×5×5 k-mesh): 45 s (bands at 1 k-point) and 54 s (bands at 2 k-points) on 16 vCPUs (AMD EPYC).", "Our DFT code, r²SCAN single point (8 atoms, 72 k-points): 6 s on 4 vCPUs (AMD EPYC).", "Our DFT code, HSE06 single point with band energies, 2 runs (8 atoms, 5×5×5 k-mesh): 47 s (bands at 2 k-points) and 49 s (bands at 1 k-point) on 16 vCPUs (AMD EPYC).", "Our DFT code, r²SCAN single point with band energies (8 atoms, 128 k-points, bands at 4 k-points): 9 s on 4 vCPUs (AMD EPYC).", "Our DFT code, r²SCAN DFPT Γ-point phonons, permittivity and Born charges with their ground state (8 atoms, 144 k-points, 9×9×9 k-mesh for the density and further k-points of its own for the field's response): 36 s on 16 vCPUs (AMD EPYC).", "pydefect, finite-size charge corrections, 8 runs: 1 to 3 s each on 4 vCPUs (AMD EPYC), summing to 16 s.", "Its runs, timed or not, include those on the perfect crystal, and the semilocal search for the defect's structures."]}}